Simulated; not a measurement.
{"title": "Dissociative adsorption, on bare cubic TaN(100), distorted: SiH₂(NEt₂)₂ dissociates at its bond to NEt₂", "sort": "dissociative adsorption", "process": "Steps of this sort occur in chemical vapour and atomic layer deposition. These molecules and this surface are one of many combinations that were calculated for comparison, and need not be a working process.", "equation": "SiH₂(NEt₂)₂ → SiH₂(NEt₂)* + NEt₂*", "notation": "A star marks what is bound to the surface. NEt₂ is diethylamido.", "surface": "bare cubic TaN(100), distorted", "molecules": ["SiH₂(NEt₂)₂, bis(diethylamino)silane (BDEAS)"], "series": [{"series": "on several surfaces: SiH₂(NEt₂)₂ dissociates at its bond to NEt₂", "what_changes": "the surface", "here": "bare cubic TaN(100), distorted"}, {"series": "on bare cubic TaN(100), distorted: SiH₂L₂ dissociates at its bond to L", "what_changes": "the ligand L", "here": "NEt₂"}], "method": {"slab": "The slab was cut from the bulk crystal, with 3 atomic layers. The lowest is held at the bulk's places. The best arrangements from annealing with the learned potential PET-MAD-S were at most 0.01 eV lower in DFT. The cell has r²SCAN+rVV10's own lattice constants. Real cubic TaN has vacancies. This perfect, thin slab distorts, which lifts one top N in four and lowers the energy by about 0.17 eV for each top Ta. That pattern is this cell's, not a measured one, and an adsorbate can change it. For this record DFT relaxed all but the 32 held atoms of the slab's 96 (Ta₄₈N₄₈), in a periodic cell of 12.41 by 12.41 Å at 90° (1.54 nm²) that is 22.5 Å high.", "dft": "Plane-wave PAW DFT in our DFT code, with a cutoff of 510 eV (around which the plane waves fade out), a 3×3 mesh of k-points centred on Γ, Gaussian smearing of 0.2 eV and a dipole correction. Each gas is one molecule in a box, at the same cutoff. Structures were converged on r²SCAN+rVV10's own forces, to 0.03 eV/Å unless a doubt says otherwise, by our optimiser, in which a learned potential only chooses the next point. Each energy is then a single point with a search for lower electronic states, magnetic ones included. The values in rev-vdW-DF2 and RPBE are such single points on r²SCAN+rVV10's structures, and not those methods' own minima or saddles. RPBE has no dispersion term, so can put a state that dispersion binds, as it does a large adsorbed molecule, far too high.", "search": "Paths were searched with the potential PET-MAD (PET-MAD-S 1.6, learned from r²SCAN without spin), with D3(BJ) added. From 18 choices of reacting atoms it relaxed 445 poses with the bonds half made, tried to climb from 69 of them to saddles, and drove the bonds from 30 other starts, and found 28 paths, repeats included. The choices were of these sorts: with the molecule's Si brought to an N atom bonded to five Ta, and its N to a Ta atom bonded to five N; over one Ta atom; with the molecule's Si brought to a Ta atom bonded to five N, and its N to a Ta atom bonded to five N; with only the ligand brought to a Ta atom bonded to five N. A second learned potential made 190 further searches for saddles and relaxed 200 poses of the adsorbed gas. 4 of the lowest paths were then tried in DFT. A path, or another reaction altogether, may exist.", "warnings": "The optimiser's points go through the program's interface for dynamics, which can warn of a trajectory's energy whenever the search jumps to an unrelated structure. A real change of electronic state at a given structure shows against its single point, and is then listed as a doubt."}, "known_errors": ["This sort of step missed our check against measurements. Against 10 barriers from the gas to the dissociation of H₂, CH₄ and NH₃ on elemental metals, derived from experiments, r²SCAN+rVV10 was off by 0.34 eV on average (55% of their mean size), and too low in 9. Of 24 differences over 0.3 eV between those cases, r²SCAN+rVV10 had the right sign in 24, and was off by 0.26 eV (35%) on average. Most of the references are for a rigid face, where ours relaxes. That of H₂ on Ru is on the way in from the gas, where ours is a later saddle. No precursor was checked.", "In 97 random steps of this kind, searched with one potential, a second search with twice the tries found a path more than 0.1 eV lower, or one with no barrier, in 16, where barriers averaged 0.9 eV. Three slower ones hadn't ended, and neither search can find a mechanism that wasn't among its routes.", "On our structures, mostly of non-metals, VASP's single points repeated 133 of r²SCAN+rVV10's barriers to 0.008 eV on average (1% of their mean size), and 159 reaction energies to 0.012 eV (1%). A finer k-mesh moved such values by under 0.01 eV on average (under 1%), and by 0.17 eV at most.", "This face's energies depend on the slab's thickness. Molecules and reactions weren't tested so. ", "Energies are electronic ones, extrapolated to no smearing, with no zero-point, thermal or entropy terms and no spin–orbit coupling. They hold for this slab and coverage, and the slab's size wasn't varied for this case."], "doubts": ["Some of these results are doubtful; see the notes after them."], "reacting_bonds": {"where_the_product's_search_began": "with the molecule's Si brought to an N atom bonded to five Ta, and its N to a Ta atom bonded to five N", "bonds_to_break": ["Si97–N102"], "pairs_that_the_search_drew_together": ["Si97–N89", "N102–Ta74"]}, "outcome": "No path for this step was found, so the barrier is unknown. One search ended thus: “The search hadn't ended after 73 DFT calculations.” The product is the lowest that a separate search with the potential found, relaxed by DFT.", "values": [{"quantity": "barrier", "definition": "No path was found.", "eV": null}, {"quantity": "adsorption energy", "definition": "The energy of the adsorbed complex less that of the reactants apart. It's negative where the gas binds, before it reacts. Only places near the reacting sites were searched.", "eV": {"r²SCAN+rVV10": -3.04, "rev-vdW-DF2": -2.53, "RPBE": 0.04}, "agreement": "The slab's 2 methods with dispersion agree on the sign, and span 0.51 eV, or 17% of r²SCAN+rVV10's value. RPBE, without dispersion, has the opposite sign to r²SCAN+rVV10."}, {"quantity": "reaction energy", "definition": "The energy of the surface after the step less that of the reactants apart. It's negative where the step releases energy.", "eV": {"r²SCAN+rVV10": -2.84, "rev-vdW-DF2": -2.18, "RPBE": 0.28}, "agreement": "The slab's 2 methods with dispersion agree on the sign, and span 0.66 eV, or 23% of r²SCAN+rVV10's value. RPBE, without dispersion, has the opposite sign to r²SCAN+rVV10."}], "notes": ["rev-vdW-DF2's values are less sure, since the program warned of the adsorbed complex (density in vacuum).", "In rev-vdW-DF2 the atoms' moments differ much from r²SCAN+rVV10's in the surface before the step, the adsorbed complex and the surface after the step.", "RPBE's values are less sure, since the program warned of the adsorbed complex and the surface after the step (density in vacuum).", "In RPBE the atoms' moments differ much from r²SCAN+rVV10's in the surface before the step and the surface after the step."], "states": {"about": "All of these are r²SCAN+rVV10's, unless a key names another method. An atom's number is its place in the cell, and a bonded neighbour is any atom within about 1.3 times the sum of the covalent radii, which at a saddle can be a mere contact. Energies count from the surface before the step, with any arriving gas far away. Stiff vibrations are the harmonic ones above 1300 cm⁻¹, of the atoms around the reacting bonds alone. Atoms' moments are Hirshfeld's. Where a molecule has no bound empty level, its LUMO is a state of its box. A d band's centre is taken from 10 eV below the Fermi level to 5 eV above. The dipole is the whole cell's, and is positive where its positive end is on top.", "in_order": [{"state": "the surface before the step", "is": "a minimum", "bonded_neighbours_Å": {"Ta74": "N58 2.12, N90 2.15, N89 2.19, N86 2.20, N85 2.38", "N89": "Ta73 2.19, Ta74 2.19, Ta78 2.21, Ta77 2.21, Ta46 2.36"}, "bader_charges_e": {"Ta74": 1.82, "N89": -1.76}, "moments_muB": {"cell": 0.12, "Ta74": -0.01, "N89": 0.0}, "work_function_eV": 3.34, "d_band_centres_from_the_fermi_level_eV": {"Ta74": -0.02}, "dipole_e_Å": 0.33}, {"state": "the arriving gas", "is": "a molecule of SiC₈H₂₂N₂", "lengths_Å": {"Si97–N102": 1.71}, "stiff_vibrations_per_cm": [2172, 2181], "bonded_neighbours_Å": {"Si97": "H98 1.49, H99 1.49, N102 1.71, N117 1.71", "N102": "C103 1.45, C101 1.46, Si97 1.71"}, "bader_charges_e": {"Si97": 3.02, "N102": -1.55}, "homo_lumo_gap_eV": {"r²SCAN+rVV10": 4.79}}, {"state": "the adsorbed complex", "is": "a minimum off the path, the lowest that was found with the gas whole, which may lie at another site", "energy_eV": -3.04, "lengths_Å": {"Si97–N102": 1.85, "Si97–N90": 1.75, "H99–Ta74": 2.03}, "stiff_vibrations_per_cm": [1543, 1579], "bonded_neighbours_Å": {"Ta74": "H99 2.03, N85 2.18, N58 2.19, N86 2.23, N89 2.27, N90 2.38", "N90": "Si97 1.75, Ta47 2.25, Ta74 2.38, Ta78 2.39, Ta79 2.40, Ta75 2.42", "Si97": "H98 1.61, H99 1.62, N90 1.75, N117 1.81, N102 1.85", "H99": "Si97 1.62, Ta74 2.03", "N102": "C101 1.49, C103 1.49, Si97 1.85, Ta78 2.47"}, "bader_charges_e": {"Ta74": 1.75, "N90": -2.07, "Si97": 3.02, "H99": -0.68, "N102": -1.45, "sum over the atoms from the gas": 0.16}, "moments_muB": {"cell": -0.34, "Ta74": 0.0, "N90": 0.0, "Si97": 0.0, "H99": 0.0, "N102": 0.0}, "work_function_eV": 2.6, "dipole_e_Å": 0.97, "other_bonds_since_the_reactants": "Ta74–H99, Ta75–N117, Ta78–N102, Ta79–H98 and N90–Si97 formed, and Ta36–N95, Ta42–N85 and Ta44–N87 parted"}, {"state": "the surface after the step", "is": "a minimum", "energy_eV": -2.84, "lengths_Å": {"Si97–N102": 3.78, "Si97–N89": 2.86, "N102–Ta74": 2.02}, "stiff_vibrations_per_cm": [1550, 2123], "bonded_neighbours_Å": {"Ta74": "N102 2.02, N90 2.14, N89 2.17, N86 2.19, N85 2.32, N58 2.38", "N89": "Ta78 2.13, Ta74 2.17, Ta73 2.19, Ta77 2.21, Ta46 2.25", "Si97": "H99 1.50, H98 1.64, N117 1.75, Ta73 2.59, Ta77 2.97", "N102": "C101 1.46, C103 1.46, Ta74 2.02"}, "bader_charges_e": {"Ta74": 2.3, "N89": -1.75, "Si97": 1.73, "N102": -1.2, "sum over the atoms from the gas": -0.99}, "moments_muB": {"cell": -0.07, "Ta74": 0.0, "N89": 0.0, "Si97": 0.0, "N102": 0.0}, "work_function_eV": 2.96, "dipole_e_Å": 0.59, "other_bonds_since_the_reactants": "Ta73–Si97, Ta76–H126, Ta77–Si97 and Ta77–H98 formed"}]}, "structures": {"about": "Positions in Å of the reacting groups and the atoms that hold them, with the vacuum along +z. The slab is periodic in its plane, so two bonded atoms may be printed a cell apart. The minima and saddles are r²SCAN+rVV10's.", "the surface before the step": "Ta46 12.56 6.21 8.19; N58 10.85 7.58 8.15; Ta73 10.99 4.54 10.24; Ta74 10.99 7.87 10.24; Ta76 10.98 14.08 10.24; Ta77 13.84 4.57 10.22; Ta78 13.84 7.84 10.22; N85 9.30 6.20 10.35; N86 9.32 9.31 10.35; N89 12.38 6.20 10.54; N90 12.44 9.31 10.92", "the surface after the step": "Ta46 12.38 6.03 8.27; N58 10.86 7.56 8.14; Ta73 10.98 4.71 10.33; Ta74 10.88 7.88 10.50; Ta76 10.77 1.53 10.18; Ta77 13.84 4.68 10.28; Ta78 14.05 7.69 10.20; N85 9.29 6.20 10.39; N86 9.25 9.33 10.29; N89 12.42 6.36 10.49; N90 12.48 9.30 10.51; Si97 12.08 4.53 12.67; H98 13.67 4.51 12.22; H99 12.38 5.56 13.71; C100 9.20 6.55 13.85; C101 9.43 7.91 13.20; N102 10.71 8.04 12.50; C103 11.78 8.42 13.41; C104 11.79 9.90 13.77; H105 9.22 5.76 13.09; H106 9.98 6.33 14.58; H107 8.24 6.53 14.36; H108 8.61 8.11 12.49; H109 9.34 8.70 13.96; H110 11.72 7.82 14.33; H111 12.74 8.15 12.95; H112 10.84 10.21 14.22; H113 11.95 10.51 12.88; H114 12.59 10.12 14.48; C115 13.98 1.52 13.30; C116 13.14 2.44 14.19; N117 11.98 3.01 13.53; C118 10.92 2.09 13.18; C119 10.45 1.17 14.29; H120 14.41 2.12 12.48; H121 13.37 0.70 12.90; H122 14.82 1.08 13.84; H123 12.84 1.89 15.09; H124 13.76 3.27 14.54; H125 10.08 2.67 12.80; H126 11.24 1.39 12.34; H127 11.22 0.47 14.61; H128 10.13 1.76 15.16; H129 9.60 0.58 13.94"}, "notes_on_the_results": {"doubts": ["The program warned of the electronic state or energy of the adsorbed complex (changed order, density in vacuum, unconfirmed state).", "The program warned of the electronic state or energy of the surface after the step (changed order, unconfirmed state)."]}, "run_times": ["search for the step's paths with the learned potential PET-MAD and D3(BJ), 2 runs (129 atoms): 4,420 to 5,574 s each on 16 vCPUs (AMD EPYC, Intel Xeon).", "first guesses at the step's saddles with the learned potential PET-MAD and D3(BJ), 2 runs (129 atoms): 418 to 781 s each on 16 vCPUs (AMD EPYC, Intel Xeon).", "searches for saddles and their ends with a learned potential, and not DFT, 6 runs (129 atoms): 15 to 775 s each on one shared H100.", "turning groups about their bonds, with no energies, 2 runs: 2 to 4 s each on 4 vCPUs (AMD EPYC, Intel Xeon).", "relaxations with a learned potential, and not DFT, 3 runs (129 atoms): 43 to 112 s each on one shared H100.", "checks of the proposed structures with the learned potential PET-MAD and D3(BJ), 3 runs (129 atoms): 32 to 489 s each on 8 vCPUs (AMD EPYC, Intel Xeon).", "r²SCAN+rVV10 relaxation in our DFT code, with the learned potential PET-MAD choosing the steps (96 atoms): 618 s on 16 vCPUs (AMD EPYC).", "a run of our DFT code that needed more memory (96 atoms): 10,564 s on 16 vCPUs (AMD EPYC).", "r²SCAN+rVV10 single point in our DFT code, with a search for lower electronic states, 10 runs (96 to 129 atoms): 2,300 to 7,617 s each on 32 vCPUs (AMD EPYC, Intel Xeon, Intel Xeon 6975P-C).", "r²SCAN+rVV10 relaxation of a molecule in our DFT code, with the learned potential PET-MAD choosing the steps (33 atoms): 35 s on 16 vCPUs (AMD EPYC).", "r²SCAN+rVV10 single point of a molecule in our DFT code, with a search for lower electronic states (33 atoms): 39 s on 16 vCPUs (AMD EPYC).", "r²SCAN+rVV10 search for saddles and their ends in our DFT code, with the learned potential PET-MAD choosing the steps, 2 runs (129 atoms): 54,040 to 58,045 s each on 32 vCPUs (Intel Xeon).", "r²SCAN+rVV10 relaxation in our DFT code, with the learned potential PET-MAD choosing the steps, 9 runs (129 atoms): 4,162 to 12,258 s each on 32 vCPUs (AMD EPYC, Intel Xeon, Intel Xeon 6975P-C).", "search for the lowest product with the learned potential PET-MAD and D3(BJ) (129 atoms): 773 s on 16 vCPUs (AMD EPYC).", "rev-vdW-DF2 single point of a molecule in our DFT code, with a search for lower electronic states (33 atoms): 30 s on 16 vCPUs (AMD EPYC).", "RPBE single point of a molecule in our DFT code, with a search for lower electronic states (33 atoms): 17 s on 16 vCPUs (AMD EPYC).", "rev-vdW-DF2 single point in our DFT code, with a search for lower electronic states, 4 runs (96 to 129 atoms): 356 to 1,299 s each on 32 vCPUs (AMD EPYC, AMD EPYC 9755, Intel Xeon 6975P-C, Intel Xeon Platinum 8375C).", "RPBE single point in our DFT code, with a search for lower electronic states, 4 runs (96 to 129 atoms): 631 to 1,670 s each on 32 vCPUs (AMD EPYC, AMD EPYC 9755, Intel Xeon, Intel Xeon 6975P-C).", "r²SCAN+rVV10 force constants by finite differences in our DFT code, 3 runs (129 atoms): 10,535 to 21,522 s each on 32 vCPUs (AMD EPYC, AMD EPYC 9755).", "r²SCAN+rVV10 force constants by finite differences in our DFT code, 2 runs (33 to 96 atoms): 332 to 5,064 s each on 16 vCPUs (Intel Xeon)."]}